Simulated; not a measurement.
{"formula": "CaGa2Ge2", "space_group": "P-3m1", "property": "Bader charges", "method": {"name": "r²SCAN, with Bader's analysis of the density", "program": "our DFT code", "known_error": "In our tests on over 100 crystals, our DFT code's and VASP's mean charges of an element differed by 0.01 e in the median, and by about 0.3 e at most, in perchlorates, where our DFT code's match a calculation with all the electrons."}, "notes": ["A Bader charge is not an oxidation state: in a salt it's usually smaller, and in an alloy it also counts how the atoms share the space.", "Our own script averages the atoms' charges, and gives any maximum of the density on a bond between two like atoms of a non-metal or metalloid to those atoms.", "Electrons between the atoms, as in an electride, count as an atom's unless the density has a maximum there."], "structure": {"cell": {"a": 4.183, "c": 7.146}, "sites": [["Ca", "1a", 0, 0, 0], ["Ga", "2d", "1/3", "2/3", 0.3618], ["Ge", "2d", "1/3", "2/3", 0.7389]], "relaxed_in": "r²SCAN", "starting_structure": "a calculated one from the Alexandria database"}, "values": {"mean_charges_e": {"Ca": 1.4, "Ga": 0.32, "Ge": -1.02}, "mean_basin_volumes_Å3": {"Ca": 14.5, "Ga": 18.6, "Ge": 28.2}}, "ground_state": {"method": "r²SCAN", "program": "our DFT code", "energy_above_hull_meV_per_atom": 35, "magnetic_order": "none"}, "run_times": {"this_property": ["Our DFT code, r²SCAN single point with Bader charges (5 atoms, 972 k-points): 15 s on 4 vCPUs (AMD EPYC)."]}}